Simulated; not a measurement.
{"material": "amorphous SiO₂/largely crystalline HfO₂ with an oxide layer of 50% Ga and 50% In", "family": "dipole layers between amorphous silica and largely crystalline hafnia", "design": {"dopant": "Ga", "codopant": "In", "share": 50}, "added_cations_1e14_per_cm2": {"Ga": 3.63, "In": 3.63}, "method": "Learned potentials made this structure. NEP89 quenched the two films, and PET-MAD relaxed them, and then, with every mass set to 25 u, melted the middle of the stack at 5000 K, held it at 3200 K for 4.5 ps, cooled it to 1400 K in 9 ps and then to 100 K, and relaxed it. r²SCAN at 500 eV (PAW, Γ point, dipole correction) then relaxed it for up to 12 steps, towards 0.12 eV/Å. Atoms tagged 0 stayed where the potentials put them, and those tagged 2 moved as one body. The undoped stacks' and crystalline oxides' values were calculated beforehand in the DFT code, with the same PAW files. A threshold shift is the vacuum step of a blank, which is the same stack with a layer of HfO₂, less this stack's.", "check_against_measurements": "This method missed its check: for six elements, differences between mean shifts were 0.32 V off, where 0.25 was allowed and predicting no change gives 0.44. That supports a large change's direction, and not its size. The other quantities are unchecked. No measured shift was compared for Ga. No measured shift was compared for In.", "limits": "There is no silicon channel, gate metal or fixed charge, and the layer was put at the interface by hand. The potentials have no explicit long-range electrostatics. PET-MAD's energies favour large dipoles more than r²SCAN's do, so it probably exaggerates differences between layers. The slab's free faces can set its gap. The melt's height is fixed by an assumed volume for each oxide, which the added thickness mostly repeats.", "note": "This is one small glass. Its step scatters from glass to glass by 0.6 to 1.2 V, depending on the layer, so only the mean of many is a prediction. A state's shares are as the DFT code divides it among the atoms, and another division would give other shares.", "zero_of_the_shifts": "The blank only adds HfO₂ to HfO₂, which should shift nothing, yet its vacuum step lies 0.26 ± 0.05 V from that of the stack with no layer, for an unknown cause. So the zero of these shifts is unsure by about that much, and those from the blank were mostly more negative than the measured ones. This layer's mean shift is negative from the blank and positive from the stack with no layer, so the calculation doesn't show which way it moves a threshold.", "threshold_shift_of_all_cells_V": {"mean": -0.091, "standard_error": 0.069, "cells": 128, "mean_from_the_stack_with_no_layer": 0.173}, "r2SCAN": {"vacuum_step_hafnia_less_silica_eV": -1.401, "slab_gap_eV": 3.37, "highest_filled_state_shares": {"Si": 0.0, "O": 0.95, "Hf": 0.03, "Ga": 0.0, "In": 0.01}, "lowest_empty_state_shares": {"Si": 0.03, "O": 0.56, "Hf": 0.05, "Ga": 0.15, "In": 0.2}, "threshold_shift_V": -0.215, "largest_force_left_eV_per_angstrom": 0.116, "dopants": {"Ga": {"effective_coordination_number": 3.95, "oxygen_bond_angstrom": 1.858, "share_of_its_oxygens_on_Si": 0.38, "share_of_its_oxygens_on_Hf": 0.38}, "In": {"effective_coordination_number": 4.63, "oxygen_bond_angstrom": 2.127, "share_of_its_oxygens_on_Si": 0.47, "share_of_its_oxygens_on_Hf": 0.47}}, "Si_O_Si_bridges": 42, "oxygens_on_one_Si": 12, "O_O_bonds": 0}, "structure_from_the_learned_potentials": {"cell_angstrom": [10.5, 10.5, 29.0], "elements": "Si O Si O O O O O O Si O O O O Si Si O Si O Si O O O O Si O Si Si O O Si O O Si Si Si O O O Si O Si O O O Si Si Si Si O O O O O O O O O O O Si Si O O Si O O Si O O O O Hf O O O O O O O O O O O Hf Hf Hf O Hf O O O O O Hf Hf O O Hf O Hf O O O Hf O O O O Hf Hf O O Hf O O O O Hf Hf O O Hf Hf O O Hf O O Hf O O O Hf Hf O O O Hf O Hf O Hf O O O Ga In O O O O Ga O O Ga O In O In O O Ga In", "tags": "11101010110010101110000110000110000010011010110111100110111000100001110011112122211211121222111221212222121122212221211121121112211112211221222211111111111111111111", "positions_angstrom": [[4.432, 5.834, 13.355], [10.309, 0.8, 10.417], [2.825, 8.0, 11.844], [9.895, 1.526, 6.295], [6.485, 2.425, 12.297], [2.95, 8.216, 5.573], [4.038, 7.052, 12.348], [3.954, 6.67, 8.998], [8.841, 10.289, 12.743], [9.925, 0.83, 12.034], [7.539, 0.433, 5.526], [5.524, 9.154, 5.498], [1.435, 7.175, 11.824], [8.316, 4.594, 7.938], [6.02, 9.866, 10.796], [4.426, 3.384, 8.821], [3.939, 1.978, 12.701], [7.24, 4.481, 9.124], [1.972, 2.122, 10.625], [0.412, 2.685, 6.838], [1.203, 8.597, 7.484], [1.874, 0.763, 8.462], [1.94, 2.366, 6.422], [7.316, 5.797, 10.092], [8.201, 5.992, 11.454], [10.326, 4.081, 6.273], [7.068, 9.426, 5.968], [8.041, 10.284, 8.568], [0.317, 2.795, 8.467], [5.649, 8.416, 10.096], [4.949, 3.002, 11.946], [9.375, 7.399, 7.518], [2.1, 6.208, 7.067], [9.219, 7.242, 5.901], [4.06, 9.236, 6.228], [2.875, 1.327, 7.272], [0.386, 10.14, 15.94], [3.12, 4.274, 8.492], [8.546, 5.795, 5.576], [7.869, 3.15, 11.735], [4.785, 0.331, 10.429], [1.636, 7.568, 6.294], [7.887, 7.31, 12.264], [5.764, 4.244, 8.468], [7.696, 3.275, 10.138], [2.717, 4.649, 15.491], [8.265, 1.59, 6.404], [4.29, 8.226, 9.254], [0.515, 6.725, 10.573], [4.633, 3.071, 10.393], [7.47, 10.241, 10.076], [0.289, 7.352, 5.368], [3.415, 0.221, 6.229], [9.783, 5.842, 11.087], [3.076, 8.639, 10.332], [9.588, 9.929, 8.232], [7.91, 4.644, 12.411], [0.156, 2.879, 17.083], [0.333, 8.155, 14.279], [7.849, 1.303, 7.982], [10.303, 8.498, 8.282], [2.657, 5.803, 8.542], [1.428, 5.878, 9.57], [7.112, 9.356, 7.6], [8.732, 4.411, 6.395], [4.313, 8.902, 7.779], [8.168, 8.371, 5.367], [0.928, 1.656, 9.503], [2.652, 9.349, 12.734], [10.468, 8.057, 9.824], [4.19, 2.051, 7.918], [7.878, 3.098, 5.902], [7.125, 0.486, 13.849], [9.112, 2.254, 12.185], [0.553, 5.878, 19.94], [9.336, 8.478, 17.789], [0.732, 4.288, 23.632], [0.758, 0.634, 12.926], [4.234, 4.289, 23.632], [0.733, 9.538, 23.633], [9.485, 1.879, 21.623], [4.314, 0.649, 20.015], [3.969, 2.784, 18.707], [7.734, 9.536, 23.632], [7.902, 9.902, 17.279], [4.41, 4.703, 18.342], [5.723, 7.528, 19.468], [4.235, 9.537, 23.632], [2.369, 7.162, 19.37], [5.984, 9.854, 21.813], [5.982, 1.881, 21.623], [9.485, 9.854, 21.812], [2.662, 0.404, 14.956], [2.455, 5.32, 18.433], [0.579, 4.447, 18.173], [2.483, 8.387, 23.203], [4.23, 7.097, 23.57], [8.657, 6.654, 15.126], [9.485, 3.137, 23.205], [9.023, 3.688, 18.984], [4.234, 5.722, 22.102], [7.736, 4.288, 23.633], [7.736, 7.095, 23.573], [4.235, 1.847, 23.58], [9.641, 7.233, 19.474], [2.484, 4.606, 21.814], [7.79, 6.275, 19.861], [2.566, 3.042, 15.11], [9.485, 4.601, 21.81], [5.984, 3.137, 23.206], [9.485, 8.386, 23.204], [7.742, 1.032, 20.005], [0.734, 7.095, 23.577], [4.235, 0.475, 22.107], [2.478, 7.133, 21.619], [6.702, 1.237, 17.509], [0.735, 1.846, 23.578], [5.954, 6.155, 17.983], [7.677, 4.956, 18.246], [0.654, 9.695, 18.03], [2.486, 1.884, 21.625], [1.5, 7.844, 17.481], [9.64, 1.86, 19.494], [2.484, 3.139, 23.207], [1.028, 3.037, 19.566], [0.706, 0.54, 19.976], [2.518, 1.628, 19.497], [5.985, 4.604, 21.815], [5.985, 7.13, 21.621], [5.923, 1.737, 19.402], [6.775, 8.976, 18.575], [6.274, 3.695, 18.971], [4.295, 5.922, 20.018], [7.735, 0.472, 22.105], [0.734, 5.724, 22.103], [9.445, 0.497, 18.015], [5.569, 1.585, 14.935], [7.734, 1.845, 23.575], [0.736, 0.474, 22.106], [9.576, 5.895, 17.772], [7.736, 5.721, 22.103], [9.487, 7.13, 21.621], [5.984, 8.387, 23.203], [2.485, 9.858, 21.816], [1.29, 5.168, 16.107], [4.044, 4.676, 16.405], [1.3, 9.804, 14.204], [0.148, 6.996, 16.055], [8.181, 1.787, 14.916], [4.82, 4.481, 12.55], [7.578, 9.548, 15.227], [5.707, 6.198, 14.279], [3.796, 1.73, 14.531], [6.193, 9.916, 12.409], [2.117, 0.609, 17.833], [7.218, 5.599, 14.972], [3.962, 8.304, 19.144], [1.229, 1.556, 16.064], [0.738, 8.462, 19.754], [2.988, 0.535, 11.415], [3.062, 5.541, 14.18], [7.208, 4.246, 16.253], [6.918, 2.391, 16.042], [8.81, 8.32, 13.755]]}, "structure_after_r2SCAN": {"cell_angstrom": [10.5, 10.5, 29.0], "elements": "Si O Si O O O O O O Si O O O O Si Si O Si O Si O O O O Si O Si Si O O Si O O Si Si Si O O O Si O Si O O O Si Si Si Si O O O O O O O O O O O Si Si O O Si O O Si O O O O Hf O O O O O O O O O O O Hf Hf Hf O Hf O O O O O Hf Hf O O Hf O Hf O O O Hf O O O O Hf Hf O O Hf O O O O Hf Hf O O Hf Hf O O Hf O O Hf O O O Hf Hf O O O Hf O Hf O Hf O O O Ga In O O O O Ga O O Ga O In O In O O Ga In", "tags": "11101010110010101110000110000110000010011010110111100110111000100001110011112122211211121222111221212222121122212221211121121112211112211221222211111111111111111111", "positions_angstrom": [[4.507, 6.017, 13.156], [10.32, 0.906, 10.407], [2.817, 8.116, 11.748], [9.895, 1.526, 6.295], [6.559, 2.573, 12.304], [2.95, 8.216, 5.573], [4.105, 7.235, 12.165], [3.954, 6.67, 8.998], [8.827, 10.581, 12.656], [9.963, 1.079, 12.008], [7.539, 0.433, 5.526], [5.524, 9.154, 5.498], [1.477, 7.216, 11.785], [8.316, 4.594, 7.938], [6.045, 9.878, 10.782], [4.426, 3.384, 8.821], [4.007, 2.114, 12.665], [7.228, 4.553, 9.107], [2.017, 2.221, 10.569], [0.412, 2.685, 6.838], [1.203, 8.597, 7.484], [1.874, 0.763, 8.462], [1.94, 2.366, 6.422], [7.309, 5.908, 10.026], [8.21, 6.167, 11.36], [10.326, 4.081, 6.273], [7.068, 9.426, 5.968], [8.041, 10.284, 8.568], [0.317, 2.795, 8.467], [5.641, 8.438, 10.088], [5.014, 3.122, 11.907], [9.375, 7.399, 7.518], [2.1, 6.208, 7.067], [9.219, 7.242, 5.901], [4.06, 9.236, 6.228], [2.875, 1.327, 7.272], [0.341, 10.413, 15.727], [3.12, 4.274, 8.492], [8.546, 5.795, 5.576], [7.927, 3.348, 11.768], [4.835, 0.366, 10.408], [1.636, 7.568, 6.294], [7.941, 7.544, 12.068], [5.764, 4.244, 8.468], [7.708, 3.425, 10.184], [2.741, 4.893, 15.25], [8.265, 1.59, 6.404], [4.287, 8.233, 9.241], [0.537, 6.745, 10.563], [4.676, 3.043, 10.367], [7.494, 10.235, 10.076], [0.289, 7.352, 5.368], [3.415, 0.221, 6.229], [9.783, 5.875, 11.065], [3.039, 8.714, 10.226], [9.588, 9.929, 8.232], [7.879, 4.874, 12.446], [0.125, 3.239, 16.807], [0.351, 8.417, 14.052], [7.849, 1.303, 7.982], [10.303, 8.498, 8.282], [2.657, 5.803, 8.542], [1.422, 5.872, 9.562], [7.112, 9.356, 7.6], [8.732, 4.411, 6.395], [4.313, 8.902, 7.779], [8.168, 8.371, 5.367], [0.958, 1.696, 9.49], [2.637, 9.482, 12.616], [10.476, 8.073, 9.823], [4.19, 2.051, 7.918], [7.878, 3.098, 5.902], [7.07, 0.696, 13.764], [9.261, 2.564, 12.135], [0.596, 6.232, 19.666], [9.372, 8.843, 17.591], [0.769, 4.673, 23.355], [0.79, 0.902, 12.899], [4.271, 4.674, 23.355], [0.77, 9.922, 23.356], [9.522, 2.264, 21.346], [4.348, 1.012, 19.742], [4.025, 3.158, 18.485], [7.77, 9.921, 23.355], [7.946, 10.25, 17.101], [4.456, 5.063, 18.066], [5.763, 7.873, 19.198], [4.272, 9.922, 23.355], [2.421, 7.518, 19.092], [6.021, 10.239, 21.536], [6.019, 2.266, 21.346], [9.522, 10.239, 21.535], [2.682, 0.605, 14.844], [2.503, 5.68, 18.153], [0.616, 4.798, 17.893], [2.52, 8.772, 22.926], [4.267, 7.482, 23.293], [8.726, 6.882, 14.841], [9.522, 3.522, 22.928], [9.063, 4.078, 18.723], [4.271, 6.107, 21.825], [7.773, 4.672, 23.356], [7.773, 7.48, 23.296], [4.272, 2.232, 23.302], [9.685, 7.585, 19.223], [2.52, 4.991, 21.537], [7.825, 6.626, 19.58], [2.559, 3.278, 14.927], [9.522, 4.986, 21.533], [6.021, 3.522, 22.929], [9.522, 8.771, 22.927], [7.785, 1.412, 19.741], [0.771, 7.48, 23.3], [4.272, 0.86, 21.83], [2.515, 7.518, 21.342], [6.763, 1.577, 17.304], [0.772, 2.231, 23.301], [5.986, 6.511, 17.696], [7.719, 5.33, 17.934], [0.684, 10.055, 17.816], [2.523, 2.269, 21.347], [1.525, 8.19, 17.229], [9.677, 2.249, 19.223], [2.521, 3.524, 22.93], [1.08, 3.394, 19.265], [0.742, 0.906, 19.708], [2.56, 1.985, 19.212], [6.022, 4.989, 21.537], [6.022, 7.515, 21.344], [5.956, 2.119, 19.153], [6.835, 9.344, 18.411], [6.331, 4.062, 18.661], [4.329, 6.282, 19.746], [7.772, 0.857, 21.828], [0.77, 6.109, 21.826], [9.497, 0.872, 17.764], [5.592, 1.838, 14.847], [7.771, 2.23, 23.298], [0.772, 0.859, 21.829], [9.623, 6.263, 17.491], [7.773, 6.106, 21.826], [9.524, 7.514, 21.344], [6.021, 8.772, 22.926], [2.522, 10.243, 21.538], [1.338, 5.471, 15.849], [4.082, 4.916, 16.141], [1.336, 10.02, 14.086], [0.187, 7.301, 15.82], [8.224, 2.007, 14.723], [4.906, 4.647, 12.368], [7.581, 9.778, 15.114], [5.777, 6.387, 14.061], [3.809, 1.938, 14.5], [6.224, 9.969, 12.396], [2.11, 1.001, 17.546], [7.381, 5.739, 14.501], [4.007, 8.661, 18.866], [1.102, 1.857, 15.765], [0.789, 8.816, 19.515], [3.064, 0.678, 11.367], [3.106, 5.728, 13.917], [7.308, 4.54, 15.949], [6.995, 2.704, 15.841], [8.806, 8.601, 13.581]]}, "run_times": ["melt and quench of 2 cells with the learned potential PET-MAD, 64 runs (164 atoms): 2,065 to 4,685 s each on 4 vCPUs (AMD EPYC, Intel Xeon).", "r²SCAN relaxation, 128 runs (164 atoms): 97 to 764 s each on 16 vCPUs (AMD EPYC, Intel Xeon).", "HSE06 single point, 4 runs (164 atoms): 404 to 773 s each on 16 vCPUs (AMD EPYC, Intel Xeon)."]}